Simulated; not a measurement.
{"formula": "GaAlSb2", "space_group": "P-4m2", "property": "Pockels effect", "method": {"name": "r²SCAN perturbation theory for χ⁽²⁾, the Raman tensors and the Born charges, and r²SCAN+rVV10 finite displacements for the vibrations at Γ, in a clamped cell at 0 K and at low optical frequency", "program": "The DFT code, with our own scripts for combining those by Veithen, Gonze and Ghosez's formula", "known_error": "In our tests on three crystals whose gaps in r²SCAN are under 1.5 eV, CdSe's r was 0.9 times the measured one, GaAs's 1.4 times, and CuCl's had the wrong sign."}, "notes": ["r is in Voigt's notation, with x, y and z along a, b and c. Symmetry gives the entries that aren't listed, and all change sign in the inverted crystal.", "Each largest value is over all polarisations of the light and directions of the field. The field's sense, which isn't given, is the one that makes r positive, and its parts' signs follow that.", "A field E changes the refractive index n by −n³rE/2.", "The values leave out spin–orbit coupling.", "The remaining notes are on the crystal's structure and ground state.", "Without spin–orbit coupling, a narrow gap in r²SCAN+rVV10 of a compound of Sb, Te, Hg or Tl can be too wide as well as too narrow.", "With spin–orbit coupling a gap in r²SCAN+rVV10 is usually too narrow, so it needn't be nearer the real one than the gap without."], "structure": {"cell": {"a": 4.338, "c": 6.129}, "sites": [["Ga", "1a", 0, 0, 0], ["Al", "1c", 0.5, 0.5, 0.5], ["Sb", "2g", 0, 0.5, 0.2487]], "relaxed_in": "r²SCAN+rVV10", "starting_structure": "an ordered model of a disordered alloy, made by putting other elements into a structure from the Materials Project or the Crystallography Open Database and relaxing it with the learned potential PET-OMat"}, "values": {"largest_r_pm_per_V": 3.91, "largest_n3r_pm_per_V": 170, "largest_n3r_over_the_permittivity_along_the_field_pm_per_V": 12.5, "of_the_largest_r": {"light_polarised": "at θ = 55° from z and φ = 0° from x", "field": "at θ = 55° from z and φ = 0° from x", "electrons_part_pm_per_V": 4.82, "ions_part_pm_per_V": -0.92, "clamped_permittivity_along_the_field": 13.6, "vibrations_that_give_most": [{"frequency_cm-1": 211, "part_pm_per_V": -0.4, "kinetic_energy": "60% on Ga and 39% on Sb"}, {"frequency_cm-1": 314, "part_pm_per_V": -0.28, "kinetic_energy": "81% on Al and 18% on Sb"}, {"frequency_cm-1": 217, "part_pm_per_V": -0.17, "kinetic_energy": "79% on Ga and 21% on Sb"}]}, "r_pm_per_V": {"r51": 3.39, "r13": 3.37}, "electrons_parts_pm_per_V": {"r51": 4.18, "r13": 4.17}, "ions_parts_pm_per_V": {"r51": -0.79, "r13": -0.8}, "refractive_indices_for_light_polarised": {"across c": 3.518, "along c": 3.515}}, "ground_state": {"method": "r²SCAN+rVV10", "program": "dft", "energy_above_hull_meV_per_atom": 4, "magnetic_order": "none"}, "notes_on_the_results": {"notes": ["The electrons' response keeps r²SCAN's own gap, which is about 0.8 eV on its k-mesh, though a mesh can miss the band edges. The cell is clamped, as above its acoustic resonances, so the part that a piezoelectric strain adds is left out.", "The product n³r is largest for about the same light and field as r.", "The ratio of n³r to the clamped permittivity along the field is largest for about the same light and field as r."]}, "run_times": {"this_property": ["r²SCAN DFPT Raman tensors and χ⁽²⁾ with their ground state (4 atoms, 144 k-points, 1,960-point k-mesh for the density and further k-points of its own for the field's response): 2.8 min on 16 vCPUs (AMD EPYC).", "r²SCAN+rVV10 finite-difference Γ-point phonons with their ground state (4 atoms, 245 k-points): 20 s on 16 vCPUs (AMD EPYC).", "r²SCAN DFPT permittivity and Born charges with their ground state (4 atoms, 245 k-points, 1,568-point k-mesh for the density and further k-points of its own for the field's response): 80 s on 4 vCPUs (AMD EPYC).", "Together these used 55 vCPU-minutes."]}}